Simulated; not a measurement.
{"formula": "In3AlAs4", "space_group": "P-43m", "property": "a dopant's or impurity's charge states, levels and formation energy", "of": {"defect": "Ce on Al's site"}, "series": ["Guests on Al's site in In3AlAs4 (P-43m)", "Ce on Al's site in different crystals"], "results": {"r²SCAN+rVV10": {"method": {"name": "r²SCAN+rVV10 supercell at one k-point, searched from several starting structures in PBEsol, corrected for its size, and set against HSE06's band edges, with the energies of the states that are stable or nearly so from a larger supercell of 96 atoms at four k-points", "program": "VASP 6.6.1 for the supercells and the alignment of the band edges, and our DFT code for the host's permittivities, gap in HSE06 and competing phases, with our own scripts for the search, the relaxations and the size correction", "known_error": "Levels of a 4f shell weren't checked against measurement. In r²SCAN, Eu's lay 1.1 and 2.9 eV nearer the valence band, in two crystals, than an empirical model of spectra puts them. Formation energies were checked only for 8 interstitial 3d metals in Si, and were 0.43 eV (16%) from measured ones on average, and mostly too low.", "formation_energies": "They are VASP's, all lowered by 0.04 eV, which is our DFT code's difference from it on single points at a charge of 0, each with its own elements. That is because VASP's PAW files here are lighter."}, "values": {"host_band_gap_in_HSE06_eV": 1.04, "stable_charges": [1, 0], "transition_levels": [{"charges": "+1/0", "above_valence_band_eV": 0.1, "below_conduction_band_eV": 0.93}], "formation_energy_with_fermi_level_at_valence_band_top_eV": {"+1": 1.92, "0": 2.03}, "formation_energy_with_fermi_level_in_mid_gap_eV": 2.03, "growth_for_these_energies": {"favours_the_defect": "most", "chemical_potentials_from_elements_at_0_K_eV": {"Ce": -2.75, "Al": -0.49}, "in_equilibrium_with": ["the phases into which the crystal would decompose, in its place", "solid AlAs from the Materials Project", "solid CeAs from the Materials Project"]}, "unpaired_electrons": {"+1": 0, "0": 1}}, "bader_charges": {"method": "Bader's partition of r²SCAN+rVV10's density in our DFT code, on VASP's structures and spins, in units of e. They are usually much smaller than formal charges.", "by_the_cell's_charge": {"+1": {"guest": 1.67, "atom_that_it_replaces": 2.08, "nearest_neighbours": [{"element": "As", "count": 4, "mean_charge": -0.94, "in_the_perfect_crystal": -1.15}]}, "0": {"guest": 1.66, "atom_that_it_replaces": 2.08, "nearest_neighbours": [{"element": "As", "count": 4, "mean_charge": -1.05, "in_the_perfect_crystal": -1.15}]}}}, "second_code": {"method": "Our DFT code repeated the stable states in r²SCAN+rVV10 as single points on VASP's structures and spins, with its own PAW files and its own energies of the elements. It then searched each for a lower electronic state, with the spin free and the atoms held. The structures, the band edges, any change in a larger supercell and any hydrogen-like estimate are taken from the first calculation, so those aren't checked.", "levels_above_valence_band": {"(+1/0)": {"VASP_eV": 0.1, "dft_eV": 0.06, "difference_as_percent_of_the_gap": -4.8}}, "formation_energy_from_the_elements_in_mid_gap": {"VASP_eV": -0.19, "dft_eV": -0.23, "difference_as_percent": -19.6}, "search_by_charge": {"+1": "It found no state more than 0.05 eV lower.", "0": "It found no state more than 0.05 eV lower."}}, "g0w0": {"method": "Our DFT code ran G₀W₀ from r²SCAN, without spin–orbit coupling, on the host's own cell, with a k-mesh of 3×3×3, and on the defect's closed shells, with the supercell's 48 sites and one k-point. A closed shell's quasiparticle gives the level with the atoms held, and our own code corrects that for the cell's size, taking its charge as a point. VASP's energy of the relaxation that follows is added where an electron leaves, and subtracted where one arrives. A level that takes several electrons at once is the mean of its steps. These levels weren't converged in the cell's size or checked against measurements, and a d or f level can depend strongly on the functional from which G₀W₀ starts.", "host's_gap_eV": 1.07, "levels": {"(+1/0)": {"r²SCAN+rVV10's_level_as_percent_of_HSE06's_gap": 10, "doubt": "Our DFT code warned of this quasiparticle, or it mixes several of r²SCAN's orbitals.", "G₀W₀'s_level_above_its_valence_band_eV": 0.33, "as_percent_of_its_gap": 31, "steps": [{"from_charge": 1, "to_charge": 0, "G₀W₀'s_level_with_the_atoms_held_eV": 0.48, "r²SCAN+rVV10's_relaxation_energy_eV": 0.23, "change_in_a_larger_supercell_eV": 0.08}]}}}}, "HSE06": {"method": {"name": "HSE06 supercell at one k-point, with the atoms relaxed from where r²SCAN+rVV10 left them after a search in PBEsol, and corrected for its size, with r²SCAN+rVV10's changes of energy in a larger supercell of 96 atoms at four k-points", "program": "Our DFT code, after the semilocal runs in VASP 6.6.1, with our own scripts for the search, the relaxations and the size correction", "known_error": "Levels of a 4f shell weren't checked against measurement. In r²SCAN, Eu's lay 1.1 and 2.9 eV nearer the valence band, in two crystals, than an empirical model of spectra puts them."}, "values": {"host_band_gap_eV": 1.04, "stable_charges": [0], "transition_levels": []}}, "DD-RSH-CAM": {"method": {"name": "DD-RSH-CAM supercell at one k-point, with the atoms relaxed from where r²SCAN+rVV10 left them after a search in PBEsol, and corrected for its size, with r²SCAN+rVV10's changes of energy in a larger supercell of 96 atoms at four k-points", "program": "Our DFT code, after the semilocal runs in VASP 6.6.1, with our own scripts for the search, the relaxations and the size correction", "known_error": "Levels of a 4f shell weren't checked against measurement. In r²SCAN, Eu's lay 1.1 and 2.9 eV nearer the valence band, in two crystals, than an empirical model of spectra puts them."}, "values": {"host_band_gap_eV": 1.15, "stable_charges": [0], "transition_levels": []}}}, "agreement": "The functionals r²SCAN+rVV10, HSE06 and DD-RSH-CAM disagree on whether this defect can turn positive (a donor level): in r²SCAN+rVV10 it is stable at a charge of +1 and 0; in HSE06 and DD-RSH-CAM at 0. A level counts here however deep it is, and needn't dope the crystal. No level has a value in two of them. These results aren't independent: the hybrids start from r²SCAN+rVV10's structures and spins, or from each other's, and try no other charge, and r²SCAN+rVV10 takes HSE06's band edges. At a charge of +1 their spins differ, with a net moment of 0 μB in r²SCAN+rVV10, 0 μB in HSE06 and 2 μB in DD-RSH-CAM.", "formation_energy_from_the_elements_in_mid_gap": {"about": "The guest comes from its element at 0 K, and any atom that it replaces returns to its own, so no compound limits their chemical potentials. The Fermi level is in the middle of HSE06's gap, and each method has its own lowest charge there. The elements have r²SCAN's structures and magnetic orders in each method, but for weak moments and moves worth under 0.05 eV, and any change that r²SCAN found in a larger supercell is added in each. Unless it's noted otherwise, the r²SCAN and rev-vdW-DF2 values are VASP's, shifted by our DFT code's difference from it on single points in r²SCAN. The HSE06 value comes from the same code and supercells as its levels, with no dispersion forces. The rev-vdW-DF2 value comes from single points in VASP on r²SCAN's structures and spins, at each charge within 0.5 eV of the lowest in r²SCAN. HSE06's and rev-vdW-DF2's formation energies haven't been checked against measurements. The charge in mid-gap is 0 in r²SCAN+rVV10, 0 in HSE06, +1 in rev-vdW-DF2. HSE06's value rests on elemental Ce, and a hybrid is poorly suited to a metal with partly filled d bands.", "r²SCAN+rVV10": {"program": "VASP, shifted towards our DFT code", "charge": 0, "energy_eV": -0.23}, "HSE06": {"program": "our DFT code", "charge": 0, "energy_eV": -1.03, "by_charge_with_fermi_level_at_valence_band_top_eV": {"0": -1.03}}, "rev-vdW-DF2": {"program": "VASP, shifted towards our DFT code", "charge": 1, "energy_eV": 0.45}, "agreement": {"on_the_sign": "they disagree", "spread_eV": 1.48, "spread_as_percent_of_the_mean_size": 260}}, "explaining_quantities": {"about": "These are for the first supercell, and the charges that came out stable, except those whose energy is only an estimate. Each functional relaxes from the last one's structure, and stops once it's predicted to gain under 8 meV more (16 in r²SCAN, after its first step), so distances may be a few hundredths of an Å off its own minimum, or still the last one's. One k-point can split bonds that should be equal, by as much as 6% for a soft centre in a narrow gap, and so a splitting of that size doesn't show a real distortion. A guest's move off its site may be false too. Orbitals are Kohn–Sham ones at the supercell's one k-point, which misses the band edges, and count from that functional's own valence-band top with no correction for the cell's charge, so they aren't transition levels. The nearest atoms needn't all be bonded.", "host_band_edges_on_r²SCAN+rVV10's_structure_with_the_mean_potentials_aligned": {"r²SCAN+rVV10": {"valence_band_top_eV": 0.0, "conduction_band_bottom_eV": 0.74}, "HSE06": {"valence_band_top_eV": -0.17, "conduction_band_bottom_eV": 0.87}}, "host_static_permittivity_in_r²SCAN_principal_values": [13.6, 13.6, 13.6], "r²SCAN+rVV10": {"moments_and_shares": "within VASP's atomic spheres", "nearest_atoms_of_the_replaced_atom_Å": {"As": [2.48, 2.48, 2.48, 2.48]}, "by_charge": {"+1": {"nearest_atoms_Å": {"As": [2.75, 2.75, 2.76, 3.12]}, "guest_off_its_site_Å": 0.97, "largest_move_of_a_host_atom_Å": 0.43, "the_cell's_moment_μB": 0, "highest_filled_orbital": {"eV": -0.48, "percent_on_the_guest": 15}, "lowest_empty_orbital": {"eV": 0.24, "percent_on_the_guest": 96}}, "0": {"nearest_atoms_Å": {"As": [2.86, 2.86, 2.86, 2.87]}, "guest_off_its_site_Å": 0.11, "largest_move_of_a_host_atom_Å": 0.45, "the_cell's_moment_μB": 1, "moment_on_the_guest_μB": 0.97, "highest_filled_orbital": {"eV": 0.37, "percent_on_the_guest": 97}, "lowest_empty_orbital": {"eV": 1.33, "percent_on_the_guest": 99}}}}, "HSE06": {"moments_and_shares": "Hirshfeld's and Voronoi's, in our DFT code", "nearest_atoms_of_the_replaced_atom_Å": {"As": [2.48, 2.48, 2.48, 2.48]}, "by_charge": {"0": {"no_atom_moved_in_this_functional": true, "nearest_atoms_Å": {"As": [2.86, 2.86, 2.86, 2.87]}, "guest_off_its_site_Å": 0.11, "largest_move_of_a_host_atom_Å": 0.45, "the_cell's_moment_μB": 1, "moment_on_the_guest_μB": 1.02, "highest_filled_orbital": {"eV": -0.45, "percent_on_the_guest": 5}, "lowest_empty_orbital": {"eV": 2.33, "percent_on_the_guest": 4}}}}, "DD-RSH-CAM": {"moments_and_shares": "Hirshfeld's and Voronoi's, in our DFT code", "nearest_atoms_of_the_replaced_atom_Å": {"As": [2.48, 2.48, 2.48, 2.48]}, "by_charge": {"0": {"nearest_atoms_Å": {"As": [2.83, 2.84, 2.85, 2.85]}, "guest_off_its_site_Å": 0.12, "largest_move_of_a_host_atom_Å": 0.44, "the_cell's_moment_μB": 1, "moment_on_the_guest_μB": 1.02, "highest_filled_orbital": {"eV": -0.45, "percent_on_the_guest": 5}, "lowest_empty_orbital": {"eV": 2.39, "percent_on_the_guest": 4}}}}}, "structure": {"host": {"relaxed_in": "r²SCAN+rVV10", "relaxed_by": "our DFT code", "cell": {"a": 5.973}, "sites": [["In", "3c", 0, 0.5, 0.5], ["Al", "1a", 0, 0, 0], ["As", "4e", 0.2392, 0.2392, 0.2392]], "starting_structure": "an ordered model of a disordered alloy, made by putting other elements into a structure from the Materials Project or the Crystallography Open Database and relaxing it with the learned potential PET-OMat"}, "defect_in_r²SCAN+rVV10": {"supercell_vectors_Å": [[-5.973, -5.973, 5.973], [-5.973, 5.973, 5.973], [-5.973, 0.0, -11.945]], "the_16_nearest_atoms_from_the_guest_by_charge_Å": {"+1": [["As", 1.07, 1.03, 2.32], ["As", -2.3, 1.05, -1.09], ["As", 1.06, -2.31, -1.06], ["As", -1.78, -1.84, 1.78], ["In", 2.52, 2.5, 0.65], ["In", -0.65, 2.52, -2.53], ["In", 2.54, -0.67, -2.51], ["As", 0.91, 0.88, -3.9], ["As", 0.91, 3.91, -0.91], ["As", 3.94, 0.89, -0.89], ["In", -0.59, 2.49, 3.67], ["In", -3.69, 2.49, 0.58], ["In", -3.67, -0.64, -2.52], ["In", 2.51, -3.69, 0.6], ["In", -0.61, -3.7, -2.51], ["In", 2.53, -0.64, 3.69]], "0": [["As", 1.72, 1.59, 1.64], ["As", -1.63, 1.57, -1.74], ["As", -1.6, -1.78, 1.57], ["As", 1.6, -1.73, -1.64], ["In", -3.02, -0.13, 2.97], ["In", -3.04, 2.97, -0.07], ["In", 0.04, 2.99, 3.02], ["In", 3.1, 2.99, -0.05], ["In", 0.02, 2.99, -3.13], ["In", 3.09, -0.1, 3.03], ["In", 3.06, -0.12, -3.06], ["In", -3.04, -0.1, -3.12], ["In", 0.03, -3.18, 3.02], ["In", -3.04, -3.18, -0.05], ["In", 3.08, -3.16, -0.06], ["In", 0.03, -3.16, -3.11]]}}}, "notes": {"on all the methods": ["Charges from +1 to −1 were calculated, in a supercell of 48 atoms whose images lie 10.3 Å apart. There, at one mean-value k-point, away from Γ, VASP relaxed 31 defect structures with PBEsol, and then, with r²SCAN+rVV10, the best at each charge that the defect held. A relaxation stops, often at its first step in the second functional, once it is predicted to gain under 4 meV more in the first or 8 meV in the second (16 after its first step), and that gain is counted. One that runs out of steps may have up to 50 meV left. The size correction (after Kumagai and Oba) uses a static permittivity of 13.6. Of the structures in PBEsol, 16 began from random distortions, at charges of +1 and 0. Where PBEsol left other forms near the best there, the lowest few were relaxed in r²SCAN+rVV10 too. Last, three in PBEsol began from the best structure of a nearby charge. That stage found no clearly lower state that is counted. Since the first supercell's size can decide between close structures, one more of them, at a charge of +1, was relaxed in r²SCAN+rVV10 in a larger one too. No clearly lower state came of that.", "Only the nearest neighbours are listed, so longer bonds may be left out.", "Every value leaves out spin–orbit coupling, which in r²SCAN+rVV10 narrows the host's gap by 0.10 eV (14%).", "The host was relaxed with its symmetry kept. On a coarser k-mesh that both codes took, VASP's gap with the supercell's PAW files differs from our DFT code's in HSE06 by −0.013 eV (−1.3%), and in DD-RSH-CAM by −0.074 eV (−6.4%). The conduction-band bottom is set by our DFT code's gap, so depths below it from VASP's cells would change by as much against VASP's own.", "DD-RSH-CAM's share of exact exchange comes from the electronic permittivity in r²SCAN, and wasn't made self-consistent. Fitted to the screening in the random-phase approximation on r²SCAN's bands, its inverse range is 1.17 Å⁻¹.", "The search can still miss a lower structure. In 91 settled defects of a random sample, twelve further random starting structures at each charge that they held lowered the least energy at some Fermi level by over 0.1 eV in 11, in r²SCAN's first supercell. The median of those falls was 0.4 eV (17% of the gap), and the largest 1.9 eV. Counting unstable charges too, 27 of 424 states fell by over 0.1 eV. This record's values include no such further random structures.", "To scale any error here, 0.1 eV is 9.6% of this crystal's gap in HSE06. The tests and other runs of ours that the methods' notes cite mostly used earlier builds of the programs."], "on r²SCAN+rVV10": ["Aligned by the mean electrostatic potential, HSE06's valence-band top lies 0.17 eV below r²SCAN+rVV10's, and its conduction-band bottom 0.13 eV above r²SCAN+rVV10's, whose gap is 0.74 eV with the supercell's settings. Unless it is said below, a deep level stays put while those edges move, so its depth changes by that edge's shift.", "With r²SCAN+rVV10, VASP also relaxed the states that are stable or nearly so in a larger supercell, of 96 atoms whose images lie 14.6 Å apart, and corrected them likewise. That changed their energies by −0.10 eV at +1 and −0.01 eV at 0. In that cell they and the perfect crystal were last relaxed with four k-points in place of one, which by itself changed their energies by up to 0.09 eV. The results include those changes, while the structures are the first cell's. Any other charge takes the change of the nearest one that was repeated. Counting from the valence-band top, the first cell alone gave (+1/0) at 0.02 eV.", "At a charge of +1, it has 4 As at 2.75 to 3.12 Å, where Al had 4 As at 2.47 Å, and lies 1.0 Å off the site. At a charge of 0, with one unpaired electron and 97% of the atoms' spin on one Ce, it has 4 As at 2.86 Å, where Al had 4 As at 2.47 Å.", "These energies put the crystal 8 meV per atom above its competing phases of other formulas, which is within the functional's error, so it is taken as level with them, which narrows the chemical potentials' range or fixes them.", "Where Ce has a partly filled d or f shell, its levels are less sure, since r²SCAN misplaces such a shell. Spin–orbit coupling is left out, though it is strong in the f shell of Ce.", "With the Fermi level at the valence-band top, the formation energy is 4.07 eV at a charge of −1. By these runs that charge is never stable, and in a larger cell the defect may not keep it.", "The level (+1/0) lies inside r²SCAN's own valence band, and would leave the gap if it moved with that edge to HSE06's. The level (+1/0) lies so near the valence-band top that the charge +1 may not be stable.", "The chemical potentials rest on energies at 0 K in r²SCAN+rVV10, by our DFT code, of the elements, the host and any competing phases, each relaxed within its symmetry and searched for lower magnetic states in small cells. Those phases were picked from lists of known and predicted crystals by earlier calculations and learned potentials' estimates, so one may have been missed. Unmeasured cells that seem to be only the host with a little of the guest weren't counted.", "The formation energy depends only on the difference between the two chemical potentials, and other pairs may give the same."], "on HSE06": ["Our DFT code then relaxed the perfect cell and three of the defect's structures in HSE06, on the same lattice but without dispersion forces. The perfect cell's atoms hardly moved. The valence-band top and the gap of 1.04 eV are HSE06's by our DFT code for the crystal's own cell, whose atoms were relaxed likewise, but on a k-mesh and with its symmetry kept. That hardly changed the gap.", "At each structure's end our DFT code searched for a lower electronic state, with the net spin free. The atoms were held in that search, so it can miss a state that is lower only once they have moved. For the states that count it found none more than 0.03 eV lower.", "With r²SCAN+rVV10, VASP also relaxed the states that are stable or nearly so in a larger supercell, of 96 atoms whose images lie 14.6 Å apart, and corrected them likewise. That changed their energies by −0.10 eV at +1 and −0.01 eV at 0. In that cell they and the perfect crystal were last relaxed with four k-points in place of one, which by itself changed their energies by up to 0.09 eV. HSE06 wasn't run in that cell, and its energies at those charges are given the same changes. Any other charge takes the change of the nearest one that was repeated.", "The defect is neutral at every Fermi level, with no level found in the gap. No positive state was found to be stable in the gap. No negative state was found to be stable in the gap.", "Counting from the valence-band top, the study from r²SCAN+rVV10's energies, in the same gap, has (+1/0) at 0.11 eV.", "At a charge of 0, with one unpaired electron and 99% of the atoms' spin on one Ce, it has 4 As at 2.86 Å, where Al had 4 As at 2.47 Å.", "In HSE06 some of the charge is in a band at a charge of −1, so that state is left out.", "The defect's own relaxation in HSE06 gained 0.17 eV at +1 and 0.00 eV at 0.", "Where Ce has a partly filled d or f shell, its levels are less sure, since its starting structures and spins come from semilocal functionals, and a hybrid too can misplace such a shell. Spin–orbit coupling is left out, though it is strong in the f shell of Ce."], "on DD-RSH-CAM": ["Our DFT code then relaxed the perfect cell and three of the defect's structures in DD-RSH-CAM, on the same lattice but without dispersion forces. The perfect cell's atoms hardly moved. The valence-band top and the gap of 1.15 eV are DD-RSH-CAM's by our DFT code for the crystal's own cell, whose atoms were relaxed likewise, but on a k-mesh and with its symmetry kept. That hardly changed the gap. DD-RSH-CAM's share of exact exchange falls from 100% at short range to 9% at long range, which is the inverse of the crystal's electronic permittivity, and is half way between at 0.4 Å.", "At each structure's end our DFT code searched for a lower electronic state, with the net spin free. The atoms were held in that search, so it can miss a state that is lower only once they have moved. At a charge of +1 the state that counts is that search's, with two unpaired electrons, and lies 0.49 eV below the state with no net spin from which the search began, which is part of its gain on relaxing.", "With r²SCAN+rVV10, VASP also relaxed the states that are stable or nearly so in a larger supercell, of 96 atoms whose images lie 14.6 Å apart, and corrected them likewise. That changed their energies by −0.10 eV at +1 and −0.01 eV at 0. In that cell they and the perfect crystal were last relaxed with four k-points in place of one, which by itself changed their energies by up to 0.09 eV. DD-RSH-CAM wasn't run in that cell, and its energies at those charges are given the same changes. Any other charge takes the change of the nearest one that was repeated.", "The defect is neutral at every Fermi level, with no level found in the gap. No positive state was found to be stable in the gap (though the crossing (+1/0) lies only 0.15 eV inside the valence band). No negative state was found to be stable in the gap.", "Counting from the valence-band top, the study from r²SCAN+rVV10's energies, in HSE06's gap of 1.0 eV, has (+1/0) at 0.11 eV. That puts (+1/0) 0.93 eV below HSE06's conduction-band bottom.", "At a charge of 0, with one unpaired electron and 99% of the atoms' spin on one Ce, it has 4 As at 2.84 Å, where Al had 4 As at 2.47 Å.", "In DD-RSH-CAM some of the charge is in a band at a charge of −1, so that state is left out.", "The defect's own relaxation in DD-RSH-CAM gained 0.77 eV at +1 and 0.00 eV at 0.", "Where Ce has a partly filled d or f shell, its levels are less sure, since its starting structures and spins come from semilocal functionals, and a hybrid too can misplace such a shell. Spin–orbit coupling is left out, though it is strong in the f shell of Ce."]}, "run_times": ["HSE06 single point, with a search for lower states, in our DFT code (48 atoms): 138 s on 8 vCPUs (AMD EPYC).", "HSE06 relaxation, with a search for lower states, in our DFT code, 4 runs (48 atoms): 60 to 1,965 s each on 8 vCPUs (AMD EPYC, Intel Xeon).", "HSE06 band edges of the host in our DFT code (8 atoms): 7 s on 16 vCPUs (AMD EPYC).", "HSE06 relaxation of the host's own cell in our DFT code (8 atoms): 22 s on 8 vCPUs (Intel Xeon).", "HSE06 band edges of the host in our DFT code (8 atoms): 18 s on 8 vCPUs (AMD EPYC).", "DD-RSH-CAM single point, with a search for lower states, in our DFT code (48 atoms): 179 s on 8 vCPUs (AMD EPYC).", "DD-RSH-CAM relaxation, with a search for lower states, in our DFT code, 4 runs (48 atoms): 82 to 16,162 s each on 8 vCPUs (AMD EPYC, Intel Xeon).", "DD-RSH-CAM band edges of the host in our DFT code (8 atoms): 8 s on 16 vCPUs (AMD EPYC).", "DD-RSH-CAM relaxation of the host's own cell in our DFT code (8 atoms): 57 s on 8 vCPUs (Intel Xeon).", "DD-RSH-CAM band edges of the host in our DFT code (8 atoms): 63 s on 8 vCPUs (Intel Xeon).", "HSE06 single point of a reference in our DFT code, 2 runs (1 atoms): 11 to 15 s each on 8 vCPUs (AMD EPYC).", "r²SCAN+rVV10 single point, with a search for lower states, in our DFT code, 3 runs (48 atoms): 31 to 207 s each on 8 vCPUs (AMD EPYC, Intel Xeon).", "r²SCAN+rVV10 single point of a reference in our DFT code, 2 runs (1 atoms): 4 to 6 s each on 8 vCPUs (AMD EPYC, Intel Xeon).", "G₀W₀ of the host in our DFT code (8 atoms): 101 s on 16 vCPUs (Intel Xeon).", "G₀W₀ of a doped supercell in our DFT code (48 atoms): 196 s on 16 vCPUs (Intel Xeon)."]}